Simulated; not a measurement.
{"formula": "C7H15B10N", "space_group": "P-1", "property": "orbital make-up of the electronic states", "method": {"name": "r²SCAN+rVV10, with Löwdin's projections of the states", "program": "our DFT code", "known_error": "In our tests on 61 crystals, our DFT code and VASP agreed within 0.05 eV on a centre and 1 point on a share nine times in ten, but another choice of orbitals often changes a share by 10 to 60% of itself, and typically moves a centre by 0.1 eV, or by 0.3 for an early metal's d and 0.7 for a metal's p."}, "notes": ["Our DFT code projects the states on free atoms' orbitals, made orthogonal by Löwdin's method, and our own script averages over energy, so counts and shares are approximate.", "A shell's centre is the mean energy of the middle 80% of its filled states, over all its element's atoms, and its marks are the means around their 10% and 90% points. Its count includes its share of the bonds, so a formally empty shell has one too.", "What a shell has below the lowest energy that is counted, as in the 2s bands of N, O and F, is left out, so its count can be short.", "Energies are from the valence-band top, and states are counted down to −12 eV. A shell may have gaps between its marks, so its centre is a mean and needn't be a level. Weight in a distant band can pull a mark far out, and the centre too.", "The shares of the highest filled and the lowest empty state are means over any states that are degenerate with them. Those within 0.3 eV can differ, since a flatter band nearby can outweigh that state.", "The rest of the states lies in shells that aren't named, such as most elements' outer s, or in no orbital, as between the atoms.", "The remaining notes are on the crystal's structure and ground state.", "In a crystal of molecules, the gap in r²SCAN+rVV10 was typically 35 to 45% narrower than by G₀W₀ in our tests."], "structure": {"cell": {"a": 7.141, "b": 7.558, "c": 10.924, "alpha": 99.99, "beta": 91.34, "gamma": 90.64}, "sites": [["C", "2i", 0.0242, 0.0656, 0.3108], ["C", "2i", 0.0673, 0.8995, 0.2409], ["C", "2i", 0.12, 0.818, 0.7353], ["C", "2i", 0.1329, 0.1266, 0.4181], ["C", "2i", 0.2144, 0.8035, 0.2797], ["C", "2i", 0.314, 0.8757, 0.3875], ["C", "2i", 0.3422, 0.8282, 0.6967], ["H", "2i", -0.01, 0.847, 0.1558], ["H", "2i", 0.021, 0.1608, 0.0587], ["H", "2i", 0.0935, 0.4423, 0.2757], ["H", "2i", 0.1065, 0.2559, 0.4751], ["H", "2i", 0.1666, 0.627, 0.5261], ["H", "2i", 0.1532, 0.4625, 0.945], ["H", "2i", 0.2533, 0.6761, 0.226], ["H", "2i", 0.2643, 0.3242, 0.6762], ["H", "2i", 0.2852, 0.0796, 0.8703], ["H", "2i", 0.3707, 0.923, 0.6352], ["H", "2i", 0.3652, 0.123, 0.1742], ["H", "2i", 0.3874, 0.8032, 0.0406], ["H", "2i", 0.4328, 0.8061, 0.4197], ["H", "2i", 0.439, 0.4096, 0.3935], ["H", "2i", 0.4382, 0.5117, 0.1264], ["B", "2i", 0.0627, 0.6044, 0.7522], ["B", "2i", 0.107, 0.7755, 0.8831], ["B", "2i", 0.2058, 0.5602, 0.8782], ["B", "2i", 0.2116, 0.6436, 0.6322], ["B", "2i", 0.2701, 0.4789, 0.7222], ["B", "2i", 0.2838, 0.9214, 0.844], ["B", "2i", 0.3418, 0.7581, 0.9348], ["B", "2i", 0.443, 0.5742, 0.8357], ["B", "2i", 0.4465, 0.6259, 0.6834], ["B", "2i", 0.4906, 0.7969, 0.8139], ["N", "2i", 0.274, 0.0343, 0.4564]], "relaxed_in": "r²SCAN+rVV10", "starting_structure": "a measured one from the Crystallography Open Database"}, "values": {"filled_shells": {"C 2p": {"electrons_per_atom": 2.8, "centre_eV": -4.75, "lower_mark_eV": -9.3, "upper_mark_eV": -0.7}, "H 1s": {"electrons_per_atom": 0.8, "centre_eV": -3.71, "lower_mark_eV": -7.6, "upper_mark_eV": -1.4}, "B 2p": {"electrons_per_atom": 2.2, "centre_eV": -3.22, "lower_mark_eV": -7.5, "upper_mark_eV": -1.4}, "N 2p": {"electrons_per_atom": 3.5, "centre_eV": -2.72, "lower_mark_eV": -8.4, "upper_mark_eV": 0.0}}, "shares_within_0.3_eV_of_the_valence_band_top_percent": {"N 2p": 54, "C 2p": 22, "H 1s": 7, "B 2p": 3, "the rest": 13}, "shares_within_0.3_eV_of_the_conduction_band_bottom_percent": {"C 2p": 68, "N 2p": 18, "B 2p": 8, "the rest": 6}, "shares_of_the_highest_filled_state_percent": {"N 2p": 55, "C 2p": 21, "H 1s": 7, "B 2p": 2, "the rest": 14}, "shares_of_the_lowest_empty_state_percent": {"C 2p": 68, "N 2p": 16, "B 2p": 10, "H 1s": 1, "the rest": 6}}, "ground_state": {"method": "r²SCAN+rVV10", "program": "our DFT code", "energy_above_hull_meV_per_atom": 202, "magnetic_order": "none"}, "notes_on_the_results": {"notes": ["The remaining notes are on the crystal's structure and ground state.", "Its volume ends 5% smaller than in the measured structure from which it began. The calculation leaves out thermal and zero-point expansion."]}, "run_times": {"this_property": ["Our DFT code, r²SCAN+rVV10 single point with density of states (66 atoms, 48 k-points, 384-point k-mesh for the density of states): 2.9 min on 16 vCPUs (AMD EPYC)."]}}